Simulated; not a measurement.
{"formula": "BaAg2SbTe4", "space_group": "I222", "property": "plasma frequency and Fermi velocity", "method": {"name": "r²SCAN+rVV10", "program": "The DFT code and BoltzTraP2 26.3.1", "known_error": "In our tests on 28 metals, its plasma frequencies missed the measured ones by 13% in the median and were mostly too high, most of all in the magnets Fe and FeSn, at 1.7 and 2.6 times the measured."}, "notes": ["BoltzTraP2 interpolated the bands from 343 irreducible k-points. The sums over the Fermi surface are at 300 K, without spin–orbit coupling. The plasma frequency is Drude's, unscreened. All electrons are taken to have one mean free path λ, which isn't calculated. Correlations that make electrons heavier are left out."], "structure": {"cell": {"a": 7.587, "b": 8.058, "c": 8.777}, "sites": [["Ag", "4i", 0, 0, 0.3331], ["Ba", "2b", 0.5, 0, 0], ["Sb", "2d", 0, 0.5, 0], ["Te", "8k", 0.217, 0.2927, 0.1883]], "relaxed_in": "r²SCAN+rVV10", "starting_structure": "a calculated one from the Alexandria database"}, "values": {"plasma_frequency_eV": 1.98, "rms_fermi_velocity_1e5_m_per_s": 3.1, "resistivity_times_mean_free_path_1e-16_ohm_m2": 42.4, "lowest_plasma_frequency_eV": 1.62, "highest_plasma_frequency_eV": 2.17, "resistivity_times_mean_free_path_along_best_axis_1e-16_ohm_m2": 38.4, "resistivity_times_mean_free_path_along_worst_axis_1e-16_ohm_m2": 51.6}, "ground_state": {"method": "r²SCAN+rVV10", "program": "dft", "energy_above_hull_meV_per_atom": 119, "magnetic_order": "none"}, "notes_on_the_results": {"notes": ["The plasma frequency is 2.17 eV along b, 2.09 along a and 1.62 along c, with a root mean square of 1.98. On their own k-mesh, these sums have 0.52 states per eV and atom at the Fermi level.", "The resistivity times λ is 38.4 × 10⁻¹⁶ Ω m² along b, 39.3 along a and 51.6 along c, with a harmonic mean of 42.4."]}, "run_times": {"this_property": ["r²SCAN+rVV10 single point with band energies, 5 runs (8 atoms, 192 k-points): from 14 s (bands at 58 k-points) to 86 s (bands at 343 k-points) on 16 vCPUs, summing to 3.1 min.", "BoltzTraP2, band interpolation and Boltzmann transport, 3 runs (8 atoms, 2 bands): from 3 s (58 irreducible k-points) to 4 s (343 irreducible k-points) on 4 vCPUs (AMD EPYC), summing to 11 s.", "Together these used 50 vCPU-minutes."]}}